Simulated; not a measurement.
{"formula": "Rb2MgF4", "space_group": "I4/mmm", "property": "electronic permittivity and Born charges", "method": {"name": "HSE06 perturbation theory, with the ions held, on the structure from r²SCAN", "program": "dft", "known_error": "In our tests of HSE06 on 19 crystals without moments, the electronic permittivity was typically 2% from the measured one, and at worst 35% too low."}, "notes": ["The indices and the reflectance, at normal incidence, hold well below the gap and above the vibrations, and the polarisability is by Clausius and Mossotti's relation. A single permittivity is a mean over directions, and the single index and the reflectance follow from the mean electronic permittivity. The principal indices are listed lowest first, and the birefringence is their spread.", "Tensors have x along a and y in the plane of a and b, and a Born tensor is that of the atom at its site's listed position, with a row for each direction of the field. An element's sites are numbered in the structure's order.", "The structure's stability wasn't tested in HSE06.", "The remaining notes are on the crystal's structure and ground state.", "The gap of a halide in r²SCAN is typically 25 to 35% too narrow, by our tests."], "structure": {"cell": {"a": 4.052, "c": 13.791}, "sites": [["Rb", "4e", 0, 0, 0.3513], ["Mg", "2a", 0, 0, 0], ["F", "4c", 0, 0.5, 0], ["F", "4e", 0, 0, 0.1446]], "relaxed_in": "r²SCAN", "starting_structure": "a calculated one from the Materials Project"}, "values": {"electronic_permittivity": 2.04, "refractive_index": 1.43, "principal_refractive_indices": [1.425, 1.429, 1.429], "birefringence": 0.004, "reflectance_below_the_gap": 0.031, "electronic_polarisability_Å3_per_formula_unit": 6.95, "electronic_permittivity_tensor": [[2.04, 0, 0], [0, 2.04, 0], [0, 0, 2.03]], "born_charges_e": [{"site": "Rb", "mean": 1.23}, {"site": "Mg", "mean": 2.02, "tensor": [[2.06, 0, 0], [0, 2.06, 0], [0, 0, 1.96]]}, {"site": "F1", "mean": -1.1, "tensor": [[-1.03, 0, 0], [0, -1.27, 0], [0, 0, -1.0]]}, {"site": "F2", "mean": -1.14, "tensor": [[-1.1, 0, 0], [0, -1.1, 0], [0, 0, -1.2]]}]}, "ground_state": {"method": "r²SCAN", "program": "dft", "energy_above_hull_meV_per_atom": 0, "magnetic_order": "none"}, "run_times": {"this_property": ["HSE06 single point (7 atoms, 32 k-points): 6 s on 16 vCPUs (AMD EPYC).", "HSE06 DFPT permittivity and Born charges with their ground state (7 atoms, 32 k-points, further k-points of its own for the field's response): 17 s on 16 vCPUs (AMD EPYC).", "Together these used 6.1 vCPU-minutes."]}}